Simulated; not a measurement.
{"subject": "Diffusion of Ru along the coincidence interface of Cu(111) with Al-terminated α-Al2O3(0001)", "series": ["Solutes and the host's own atoms diffusing along the coincidence interface of Cu(111) with Al-terminated α-Al2O3(0001), in which the moving element changes", "Diffusion of Ru along interfaces of Cu (fcc), in which the liner or cap changes"], "method": "Plane-wave PAW r²SCAN, at a cutoff of 540 eV, with no spin–orbit coupling, zero-point energy, tunnelling or entropy. The periodic cell has 175 sites and one defect, 9.1 Å from its images. Its size is fixed, as are the atoms at its second interface, 15.0 Å away through the Cu and 10.1 Å on the other side. The perfect crystal's cell has 108 sites, and meshes that are about as dense. A learned potential proposed the defect's forms and the hops between them, some of several atoms at once, from 4.5 Å into the Cu, where heights are negative, to 1.0 Å beyond the interface. The guest wasn't tried on the sites of the Al2O3 or inside that, where it may lie lower. An optimiser of ours then relaxed on r²SCAN's forces the forms that might be lowest, and the forms and saddles of the lowest routes, aiming at 0.03 eV/Å, on 6 k-points and with a Gaussian smearing of 0.25 eV. It passed by those of the host's hops that the potential, corrected by the case's DFT results, put about 0.3 eV or more under their route's top. Hops in which atoms pass from site to site in a ring round the cell were left out. Each relaxed hop was traced from end to end, in steps that move no atom by more than about 1 Å, so a short one may have no points but its ends and its top. No frequencies were calculated. Each energy is a single point on 33 k-points, with a search for lower electronic states, extrapolated from a smearing of 0.15 eV. There the program solves a few k-points and interpolates to the rest, and the search's trials take a coarser mesh. The other methods are such single points on r²SCAN's deciding structures, on 33 k-points, scaled to their own volume of Cu: PBEsol (510 eV, lengths × 0.9964) and RPBE (510 eV, lengths × 1.0269). Lengths, charges and moments are r²SCAN's. A route is a chain of hops that carries Ru on without end, at least partly along the named direction, and its migration barrier is its highest point over that defect's lowest form. A guest and its vacancy or extra atom travel together, within about half the cell's width, so routes on which they part are left out. Each activation energy counts from the lowest state in its own cell, so where the interface binds the mover it can have a higher one than the crystal and still carry more. An activation energy adds the cost of forming that defect from the lowest state of Ru in the same cell, with the host's atoms taken from or given to the perfect crystal.", "known_errors": "In random cases without a gap, a second search, twice as hard and on another potential, changed the easiest direction's value by 0.03 eV on average (2% of the mean value), and by over 0.1 eV in 4 of 32, and the other direction's by 0.02 eV on average (1% of the mean value), and by over 0.1 eV in 3 of 32. In tests, mostly of metals' grain boundaries, a new search in a cell of about twice the area changed the easiest direction's value by 0.15 eV on average (8% of the mean value), and by over 0.1 eV in 7 of 12, and the other direction's by 0.13 eV on average (6% of the mean value), and by over 0.1 eV in 3 of 11. One ordered boundary or interface at 0 K isn't a real one, which is more disordered and has many routes.", "lab_check": "This sort missed its lab check, of activation energies along wires' interfaces. Differences between liners or caps were off by 0.39 eV, or 128% of their measured size. Real liners and caps are often amorphous, and ours are crystals.", "clean_interface": {"method": "r²SCAN", "surface_cells_of_wire_and_partner": [13, 4], "angle_between_their_shortest_lattice_vectors_deg": 13.9, "wire_strain_percent": 0, "partner_principal_strains_percent": [-4.2, -4.2], "wire_thickness_A": 15.0, "partner_thickness_A": 10.1, "wire_atoms_in_a_full_layer": 13, "wire_atoms_added_at_the_interface": 4, "wires_outer_layers": [{"atoms": 4, "spacing_from_the_partners_first_layer_A": 0.79}, {"atoms": 13, "spacing_from_the_partners_first_layer_A": 2.64}], "pairs_across_the_interface": {"Cu-Al": {"shortest_A": 2.63, "within_3.04_A": {"pairs_per_nm2": 30.6, "mean_A": 2.77}}, "Cu-O": {"shortest_A": 2.0, "within_2.38_A": {"pairs_per_nm2": 16.7, "mean_A": 2.08}}}, "work_of_parting_one_layer_within_the_wire_J_m2": 2.94, "found_by": "learned potentials' searches over translations and the number of the wire's atoms, with the lowest forms relaxed in r²SCAN. The orientation and termination were chosen, and the interface was kept sharp."}, "in_the_perfect_crystal": [{"defect": "Ru on a site", "searched": {"PET-MAD": {"starts": 5, "forms": 1}, "r²SCAN": {"forms": 1}}, "forms": [{"form": "A", "Ru": {"neighbours_A": {"Cu": [2.55, 2.55, 2.55, 2.55, 2.55, 2.56, 2.56, 2.56, 2.56, 2.56, 2.56, 2.56]}, "next_atom_beyond_those_A": 3.58, "Voronoi_volume_A3": 11.8, "from_the_nearest_Cu_site_A": 0.0, "Bader_charge_e": -0.25, "moment_muB": 0.0}, "over_the_lowest_form_eV": {"r²SCAN": 0.0}}], "lowest_form_over_the_lowest_state_of_Ru_here_eV": {"r²SCAN": 0.0, "PBEsol": 0.0, "RPBE": 0.0}}, {"defect": "Ru in place of Cu, with one Cu vacancy", "searched": {"PET-MAD": {"starts": 20, "forms": 6, "paths": 9}, "r²SCAN": {"forms": 6, "paths": 1}}, "forms": [{"form": "A", "Ru": {"neighbours_A": {"Cu": [2.54, 2.55, 2.55, 2.55, 2.55, 2.55, 2.56, 2.56, 2.56, 2.56, 2.56, 2.56]}, "next_atom_beyond_those_A": 3.56, "Voronoi_volume_A3": 11.8, "from_the_nearest_Cu_site_A": 0.02, "Bader_charge_e": -0.25, "moment_muB": 0.0}, "emptiest_Cu_site_before_it_was_emptied": {"neighbours_A": {"Cu": [2.53, 2.53, 2.53, 2.53, 2.53, 2.53, 2.53, 2.53, 2.53, 2.53, 2.53, 2.53]}, "next_atom_beyond_those_A": 3.58, "Voronoi_volume_A3": 11.4}, "nearest_atom_to_that_site_now_A": 2.48, "Ru_to_that_A": 4.36, "over_the_lowest_form_eV": {"r²SCAN": 0.0}}, {"form": "B", "Ru": {"neighbours_A": {"Cu": [2.55, 2.55, 2.55, 2.56, 2.56, 2.56, 2.56, 2.56, 2.56, 2.56, 2.56, 2.56]}, "next_atom_beyond_those_A": 3.57, "Voronoi_volume_A3": 11.8, "from_the_nearest_Cu_site_A": 0.01, "Bader_charge_e": -0.26, "moment_muB": -0.0}, "emptiest_Cu_site_before_it_was_emptied": {"neighbours_A": {"Cu": [2.53, 2.53, 2.53, 2.53, 2.53, 2.53, 2.53, 2.53, 2.53, 2.53, 2.53, 2.53]}, "next_atom_beyond_those_A": 3.58, "Voronoi_volume_A3": 11.4}, "nearest_atom_to_that_site_now_A": 2.49, "Ru_to_that_A": 5.65, "over_the_lowest_form_eV": {"r²SCAN": 0.05}}, {"form": "C", "Ru": {"neighbours_A": {"Cu": [2.55, 2.55, 2.55, 2.55, 2.56, 2.56, 2.56, 2.56, 2.56, 2.56, 2.56, 2.58]}, "next_atom_beyond_those_A": 3.57, "Voronoi_volume_A3": 11.8, "from_the_nearest_Cu_site_A": 0.01, "Bader_charge_e": -0.25, "moment_muB": 0.0}, "emptiest_Cu_site_before_it_was_emptied": {"neighbours_A": {"Cu": [2.53, 2.53, 2.53, 2.53, 2.53, 2.53, 2.53, 2.53, 2.53, 2.53, 2.53, 2.53]}, "next_atom_beyond_those_A": 3.58, "Voronoi_volume_A3": 11.4}, "nearest_atom_to_that_site_now_A": 2.46, "Ru_to_that_A": 5.04, "over_the_lowest_form_eV": {"r²SCAN": 0.09}}, {"form": "D", "Ru": {"neighbours_A": {"Cu": [2.52, 2.52, 2.52, 2.52, 2.55, 2.55, 2.57, 2.57, 2.58, 2.58, 2.58]}, "next_atom_beyond_those_A": 3.49, "Voronoi_volume_A3": 12.7, "from_the_nearest_Cu_site_A": 0.06, "Bader_charge_e": -0.23, "moment_muB": 0.0}, "emptiest_Cu_site_before_it_was_emptied": {"neighbours_A": {"Cu": [2.53, 2.53, 2.53, 2.53, 2.53, 2.53, 2.53, 2.53, 2.53, 2.53, 2.53, 2.53]}, "next_atom_beyond_those_A": 3.58, "Voronoi_volume_A3": 11.4}, "nearest_atom_to_that_site_now_A": 2.46, "Ru_to_that_A": 2.46, "over_the_lowest_form_eV": {"r²SCAN": 0.13}}], "lowest_form_over_the_lowest_state_of_Ru_here_eV": {"r²SCAN": 1.13, "PBEsol": 1.23, "RPBE": 0.98}, "main_hops": [{"hop": 1, "between_forms": ["D", "D"], "atoms_that_move_A": [["Ru", 2.4]], "Ru_at_the_top": {"neighbours_A": {"Cu": [2.41, 2.41, 2.41, 2.41, 2.73, 2.73, 2.73, 2.73]}, "next_atom_beyond_those_A": 3.28, "Voronoi_volume_A3": 14.8, "Bader_charge_e": -0.04, "moment_muB": 1.37}, "top_over_its_two_ends_eV": {"r²SCAN": [1.14, 1.14]}, "top_over_the_lowest_form_eV": {"r²SCAN": 1.26}}], "lowest_route_in_any_direction": {"hops_in_a_repeat": 5, "repeat_A": 2.53, "highest_hop": 1, "migration_barrier_eV": {"r²SCAN": 1.26, "PBEsol": 1.33, "RPBE": 1.22}}}, {"defect": "Ru as an interstitial, or on a site beside an interstitial Cu atom", "not_calculated": "The learned potential put this defect's forms, and any routes that it found, over 1 eV above another's."}], "at_the_interface": [{"defect": "Ru on a site", "searched": {"PET-MAD": {"starts": 28, "forms": 12}, "r²SCAN": {"forms": 4}}, "forms": [{"form": "A", "Ru": {"height_A": -1.48, "neighbours_A": {"Cu": [2.51, 2.54, 2.54, 2.55, 2.57, 2.59, 2.61, 2.62, 2.63, 2.63], "Al": [2.63]}, "next_atom_beyond_those_A": 3.29, "Voronoi_volume_A3": 12.9, "from_the_nearest_Cu_site_A": 0.1, "Bader_charge_e": -0.65, "moment_muB": 0.0}, "over_the_lowest_form_eV": {"r²SCAN": 0.0}}], "lowest_form_over_the_lowest_state_of_Ru_here_eV": {"r²SCAN": 0.0, "PBEsol": 0.0, "RPBE": 0.0}}, {"defect": "Ru in place of Cu, with one Cu vacancy", "searched": {"PET-MAD": {"starts": 292, "forms": 240, "paths": 561}, "r²SCAN": {"forms": 19, "paths": 10, "further_tops_looked_at": 12}}, "forms": [{"form": "A", "Ru": {"height_A": -1.48, "neighbours_A": {"Cu": [2.54, 2.55, 2.56, 2.56, 2.57, 2.57, 2.58, 2.59, 2.6, 2.63], "Al": [2.65]}, "next_atom_beyond_those_A": 3.41, "Voronoi_volume_A3": 12.8, "from_the_nearest_Cu_site_A": 0.17, "Bader_charge_e": -0.65, "moment_muB": -0.0}, "emptiest_Cu_site_before_it_was_emptied": {"height_A": 0.31, "neighbours_A": {"O": [2.0, 2.07, 2.19], "Cu": [2.27, 2.49, 2.49]}, "next_atom_beyond_those_A": 2.63, "Voronoi_volume_A3": 11.8}, "nearest_atom_to_that_site_now_A": 1.87, "Ru_to_that_A": 3.71, "over_the_lowest_form_eV": {"r²SCAN": 0.0}}, {"form": "B", "Ru": {"height_A": -1.48, "neighbours_A": {"Cu": [2.49, 2.52, 2.54, 2.54, 2.56, 2.56, 2.57, 2.6, 2.63, 2.64], "Al": [2.68]}, "next_atom_beyond_those_A": 3.37, "Voronoi_volume_A3": 12.8, "from_the_nearest_Cu_site_A": 0.08, "Bader_charge_e": -0.62, "moment_muB": -0.0}, "emptiest_Cu_site_before_it_was_emptied": {"height_A": 0.31, "neighbours_A": {"O": [2.0, 2.07, 2.19], "Cu": [2.27, 2.49, 2.49]}, "next_atom_beyond_those_A": 2.63, "Voronoi_volume_A3": 11.8}, "nearest_atom_to_that_site_now_A": 1.93, "Ru_to_that_A": 5.14, "over_the_lowest_form_eV": {"r²SCAN": 0.05}}, {"form": "C", "Ru": {"height_A": -1.54, "neighbours_A": {"Cu": [2.45, 2.48, 2.51, 2.54, 2.55, 2.55, 2.55, 2.56, 2.58, 2.6]}, "next_atom_beyond_those_A": 3.1, "Voronoi_volume_A3": 13.1, "from_the_nearest_Cu_site_A": 0.21, "Bader_charge_e": -0.32, "moment_muB": 0.0}, "emptiest_Cu_site_before_it_was_emptied": {"height_A": 0.31, "neighbours_A": {"O": [2.0, 2.07, 2.19], "Cu": [2.27, 2.49, 2.49]}, "next_atom_beyond_those_A": 2.63, "Voronoi_volume_A3": 11.8}, "nearest_atom_to_that_site_now_A": 1.88, "Ru_to_that_A": 4.08, "over_the_lowest_form_eV": {"r²SCAN": 0.23}}, {"form": "D", "Ru": {"height_A": -3.5, "neighbours_A": {"Cu": [2.52, 2.53, 2.53, 2.55, 2.55, 2.55, 2.56, 2.56, 2.56, 2.61, 2.61, 2.61]}, "next_atom_beyond_those_A": 3.57, "Voronoi_volume_A3": 11.9, "from_the_nearest_Cu_site_A": 0.13, "Bader_charge_e": -0.22, "moment_muB": 0.0}, "emptiest_Cu_site_before_it_was_emptied": {"height_A": 0.33, "neighbours_A": {"O": [2.07, 2.07, 2.07]}, "next_atom_beyond_those_A": 2.39, "Voronoi_volume_A3": 11.4}, "nearest_atom_to_that_site_now_A": 2.06, "Ru_to_that_A": 3.83, "over_the_lowest_form_eV": {"r²SCAN": 0.43}}, {"form": "E", "Ru": {"height_A": -1.52, "neighbours_A": {"Cu": [2.48, 2.48, 2.53, 2.54, 2.54, 2.55, 2.57, 2.57, 2.57]}, "next_atom_beyond_those_A": 3.15, "Voronoi_volume_A3": 14.2, "from_the_nearest_Cu_site_A": 0.11, "Bader_charge_e": -0.21, "moment_muB": 1.06}, "emptiest_Cu_site_before_it_was_emptied": {"height_A": -3.63, "neighbours_A": {"Cu": [2.5, 2.5, 2.5, 2.52, 2.52, 2.52, 2.54, 2.54, 2.54, 2.54, 2.54, 2.54]}, "next_atom_beyond_those_A": 3.57, "Voronoi_volume_A3": 11.4}, "nearest_atom_to_that_site_now_A": 2.42, "Ru_to_that_A": 2.62, "over_the_lowest_form_eV": {"r²SCAN": 1.24}}, {"form": "F", "Ru": {"height_A": -1.49, "neighbours_A": {"Cu": [2.48, 2.49, 2.55, 2.55, 2.57, 2.57, 2.58, 2.59, 2.59, 2.62]}, "next_atom_beyond_those_A": 3.16, "Voronoi_volume_A3": 13.7, "from_the_nearest_Cu_site_A": 0.15, "Bader_charge_e": -0.24, "moment_muB": 0.47}, "emptiest_Cu_site_before_it_was_emptied": {"height_A": -1.44, "neighbours_A": {"Cu": [2.48, 2.48, 2.49, 2.53, 2.57, 2.58, 2.59, 2.6, 2.6, 2.63]}, "next_atom_beyond_those_A": 2.92, "Voronoi_volume_A3": 13.3}, "nearest_atom_to_that_site_now_A": 2.32, "Ru_to_that_A": 4.45, "over_the_lowest_form_eV": {"r²SCAN": 1.27}}], "main_hops": [{"hop": 1, "between_forms": ["D", "E"], "atoms_that_move_A": [["Ru", 2.51], ["Cu", 2.35]], "Ru_at_the_top": {"height_A": -2.32, "neighbours_A": {"Cu": [2.43, 2.45, 2.48, 2.49, 2.52, 2.62, 2.69, 2.76, 2.79, 2.85]}, "next_atom_beyond_those_A": 3.12, "Voronoi_volume_A3": 14.1, "Bader_charge_e": -0.12, "moment_muB": 1.01}, "top_over_its_two_ends_eV": {"r²SCAN": [1.18, 0.37]}, "top_over_the_lowest_form_eV": {"r²SCAN": 1.61}}, {"hop": 2, "between_forms": ["C", "F"], "atoms_that_move_A": [["Cu", 2.62], ["Cu", 1.89]], "Cu_at_the_top": {"height_A": -1.52, "neighbours_A": {"Cu": [2.32, 2.32, 2.34, 2.38]}, "next_atom_beyond_those_A": 2.66, "Voronoi_volume_A3": 15.2, "Bader_charge_e": 0.03, "moment_muB": -0.0}, "top_over_its_two_ends_eV": {"r²SCAN": [1.51, 0.48]}, "top_over_the_lowest_form_eV": {"r²SCAN": 1.75}}], "lowest_route_along_[-101]": {"hops_in_a_repeat": 35, "repeat_A": {"[-101]": 2.53, "[1-21]": 8.76}, "highest_hop": 2, "migration_barrier_eV": {"r²SCAN": 1.75, "PBEsol": 1.79, "RPBE": 1.67}}, "lowest_route_along_[1-21]": {"hops_in_a_repeat": 35, "repeat_A": {"[-101]": 2.53, "[1-21]": 8.76}, "highest_hop": 2, "migration_barrier_eV": {"r²SCAN": 1.75, "PBEsol": 1.79, "RPBE": 1.67}}}, {"defect": "Ru as an interstitial, or on a site beside an interstitial Cu atom", "searched": {"PET-MAD": {"starts": 174, "forms": 51, "paths": 294}, "r²SCAN": {"forms": 11, "paths": 7, "further_tops_looked_at": 3}}, "forms": [{"form": "A", "Ru": {"height_A": -1.46, "neighbours_A": {"Cu": [2.52, 2.55, 2.56, 2.56, 2.6, 2.6, 2.63, 2.64, 2.66, 2.67, 2.73], "Al": [2.61]}, "next_atom_beyond_those_A": 3.27, "Voronoi_volume_A3": 12.7, "from_the_nearest_Cu_site_A": 0.11, "Bader_charge_e": -0.67, "moment_muB": 0.0}, "Cu_atom_farthest_off_a_site": {"height_A": 0.17, "neighbours_A": {"O": [2.12, 2.28, 2.34], "Cu": [2.31, 2.34, 2.58, 2.63], "Al": [2.68, 2.71], "Ru": [2.73]}, "next_atom_beyond_those_A": 2.77, "Voronoi_volume_A3": 11.2, "from_the_nearest_Cu_site_A": 2.11}, "Ru_to_that_A": 2.73, "host_atoms_well_off_their_sites": 1, "over_the_lowest_form_eV": {"r²SCAN": 0.0}}, {"form": "B", "Ru": {"height_A": 0.33, "neighbours_A": {"O": [2.07, 2.09, 2.13]}, "next_atom_beyond_those_A": 2.35, "Voronoi_volume_A3": 11.7, "from_the_nearest_Cu_site_A": 0.21, "Bader_charge_e": 0.07, "moment_muB": -0.0}, "Cu_atom_farthest_off_a_site": {"height_A": 0.08, "neighbours_A": {"O": [2.25, 2.36, 2.39], "Cu": [2.3, 2.31, 2.56, 2.58, 2.67, 2.74], "Ru": [2.72], "Al": [2.78, 2.81, 2.83, 2.85]}, "next_atom_beyond_those_A": 3.42, "Voronoi_volume_A3": 11.4, "from_the_nearest_Cu_site_A": 2.04}, "Ru_to_that_A": 2.72, "host_atoms_well_off_their_sites": 1, "over_the_lowest_form_eV": {"r²SCAN": 0.57}}, {"form": "C", "Ru": {"height_A": 0.26, "neighbours_A": {"O": [2.13, 2.16, 2.19]}, "next_atom_beyond_those_A": 2.41, "Voronoi_volume_A3": 11.6, "from_the_nearest_Cu_site_A": 2.17, "Bader_charge_e": 0.02, "moment_muB": -0.0}, "host_atoms_well_off_their_sites": 1, "over_the_lowest_form_eV": {"r²SCAN": 1.15}}], "lowest_form_over_the_lowest_state_of_Ru_here_eV": {"r²SCAN": 0.41, "PBEsol": 0.37, "RPBE": 0.4}, "main_hops": [{"hop": 1, "between_forms": ["one that isn't listed", "one that isn't listed"], "atoms_that_move_A": [["Cu", 3.17], ["Ru", 2.6]], "Ru_at_the_top": {"height_A": 0.07, "neighbours_A": {"O": [2.02, 2.6, 2.65], "Cu": [2.39, 2.43, 2.49, 2.51], "Al": [2.55, 2.58]}, "next_atom_beyond_those_A": 2.9, "Voronoi_volume_A3": 12.6, "Bader_charge_e": -0.13, "moment_muB": 0.75}, "top_over_the_lowest_form_eV": {"r²SCAN": 1.84}}, {"hop": 2, "between_forms": ["B", "C"], "atoms_that_move_A": [["Ru", 2.75]], "Ru_at_the_top": {"height_A": 0.06, "neighbours_A": {"O": [2.05, 2.52], "Cu": [2.33, 2.46, 2.58, 2.66], "Al": [2.56, 2.58]}, "next_atom_beyond_those_A": 2.73, "Voronoi_volume_A3": 13.0, "Bader_charge_e": -0.07, "moment_muB": 1.29}, "top_over_its_two_ends_eV": {"r²SCAN": [1.33, 0.76]}, "top_over_the_lowest_form_eV": {"r²SCAN": 1.9}}, {"hop": 3, "between_forms": ["B", "one that isn't listed"], "atoms_that_move_A": [["Cu", 2.73], ["Ru", 2.62]], "Ru_at_the_top": {"height_A": -0.06, "neighbours_A": {"O": [2.06, 2.77, 2.8], "Cu": [2.32, 2.38, 2.5, 2.62, 2.68], "Al": [2.6, 2.62]}, "next_atom_beyond_those_A": 3.16, "Voronoi_volume_A3": 13.2, "Bader_charge_e": -0.16, "moment_muB": 1.22}, "top_over_the_lowest_form_eV": {"r²SCAN": 1.91}}], "lowest_route_along_[-101]": {"hops_in_a_repeat": 7, "repeat_A": {"[-101]": 2.53, "[1-21]": 8.76}, "highest_hop": 3, "migration_barrier_eV": {"r²SCAN": 1.91, "PBEsol": 2.15, "RPBE": 1.66}}, "lowest_route_along_[1-21]": {"hops_in_a_repeat": 7, "repeat_A": {"[-101]": 2.53, "[1-21]": 8.76}, "highest_hop": 3, "migration_barrier_eV": {"r²SCAN": 1.91, "PBEsol": 2.15, "RPBE": 1.66}}}], "result": {"in the perfect crystal": {"carried_in_r²SCAN_by": "Ru in place of Cu, with one Cu vacancy", "activation_energy_eV": {"r²SCAN": 2.39, "PBEsol": 2.56, "RPBE": 2.2}}, "along [-101]": {"carried_in_r²SCAN_by": "Ru in place of Cu, with one Cu vacancy", "activation_energy_eV": {"r²SCAN": 2.03, "PBEsol": 2.05, "RPBE": 1.78}}, "along [1-21]": {"carried_in_r²SCAN_by": "Ru in place of Cu, with one Cu vacancy", "activation_energy_eV": {"r²SCAN": 2.03, "PBEsol": 2.05, "RPBE": 1.78}}, "segregation_energy_eV_negative_if_bound": {"r²SCAN": -0.22, "PBEsol": -0.2, "RPBE": -0.15}, "easiest_top_over_the_lowest_state_in_the_perfect_crystal_eV": {"r²SCAN": 1.81, "PBEsol": 1.85, "RPBE": 1.62}, "easiest_direction_less_the_perfect_crystal_eV": {"r²SCAN": -0.37, "PBEsol": -0.52, "RPBE": -0.43}, "agreement": "The methods agree on the sign. In r²SCAN, PBEsol and RPBE the activation energy is lower along the interface. They span 0.15 eV, or 29% of the largest.", "with_the_segregation_energy_counted": {"about": "That difference plus the segregation energy is the change in the activation energy of the flux of Ru, while it's dilute and in equilibrium with the perfect crystal. A strongly bound one soon fills its sites, and then gains less.", "easiest_direction_less_the_perfect_crystal_eV": {"r²SCAN": -0.59, "PBEsol": -0.72, "RPBE": -0.58}, "agreement": "The methods agree on the sign. In r²SCAN, PBEsol and RPBE that flux has a lower activation energy along the interface. They span 0.14 eV, or 19% of the largest."}, "log10_rates": {"about": "The common logarithm of (kT/h) exp(−E/kT), per second, with that activation energy as E. The prefactor is assumed, and entropies and correlation are left out, so it may be off by a few powers of ten.", "at_100_C": {"easiest direction": {"r²SCAN": -14.5, "PBEsol": -14.8, "RPBE": -11.2, "spread": 3.6}, "perfect crystal": {"r²SCAN": -19.4, "PBEsol": -21.7, "RPBE": -16.8, "spread": 4.9}}, "at_400_C": {"easiest direction": {"r²SCAN": -2.1, "PBEsol": -2.2, "RPBE": -0.2, "spread": 2.0}, "perfect crystal": {"r²SCAN": -4.7, "PBEsol": -6.0, "RPBE": -3.3, "spread": 2.7}}}}, "structures": {"of": "Ru in place of Cu, with one Cu vacancy, at the interface, relaxed in r²SCAN", "cell_A": [[8.8491, 2.1896, 0.0], [-6.3208, 6.5688, 0.0], [0.0, 0.0, 25.072]], "interface_at_z_A": 12.54, "symbols": "O O O O O O O O O O O O Al Al Al Al Cu Cu Cu Cu Cu Cu Cu Cu Cu Cu Cu Cu Cu Al Al Al Al O O O O O O O O O O O O Al Al Al Al Al Al Al Al O O O O O O O O O O O O Al Al Al Al Al Al Al Al O O O O O O O O O O O O Al Al Al Al Al Al Al Al Cu Cu Cu Cu Cu Cu Cu Cu Cu Cu Cu Cu Cu Cu Cu Cu Cu Cu Cu Cu Cu Cu Cu Cu Cu Cu Cu Cu Cu Cu Cu Cu Cu Cu Cu Cu Cu Cu Cu Cu Cu Cu Cu Cu Cu Cu Cu Cu Cu Cu Cu Cu Cu Cu Cu Cu Cu Cu Cu Cu Cu Cu Cu Cu Cu Cu Cu Cu Cu Cu Cu Cu Cu Cu Cu Cu Cu Cu Cu Cu Ru", "lowest_form_A": [[1.09, 8.31, 20.95], [-5.21, 5.55, 20.95], [0.33, 1.47, 20.95], [4.24, 5.03, 20.96], [-2.05, 2.28, 20.99], [-2.84, 4.76, 20.97], [-3.32, 7.21, 20.99], [-0.78, 6.64, 20.97], [4.77, 2.58, 20.96], [-0.18, 3.92, 20.97], [2.38, 3.34, 20.96], [1.58, 5.84, 20.99], [3.16, 6.22, 21.51], [6.34, 2.92, 21.51], [-1.26, 5.11, 21.52], [1.89, 1.81, 21.51], [3.82, 5.11, 23.73], [2.57, 7.31, 23.79], [7.57, 2.88, 23.79], [-2.49, 2.88, 23.58], [-3.76, 5.08, 23.58], [1.24, 0.76, 23.79], [0.01, 2.96, 23.58], [-1.26, 5.11, 23.91], [-2.58, 7.28, 23.58], [2.52, 2.94, 23.73], [1.28, 5.16, 23.58], [-0.04, 7.29, 23.58], [5.05, 2.9, 23.73], [4.5, 1.06, 13.62], [1.22, 4.43, 13.68], [-6.4, 6.52, 13.68], [5.66, 5.48, 13.66], [0.13, 5.56, 14.33], [-2.42, 6.17, 14.37], [-1.64, 3.61, 14.36], [3.38, 2.24, 14.34], [0.75, 2.87, 14.29], [-4.83, 6.9, 14.36], [-4.24, 4.49, 14.3], [2.04, 7.19, 14.31], [2.81, 4.69, 14.32], [-1.08, 1.18, 14.37], [5.18, 3.97, 14.34], [-0.33, 8.03, 14.34], [-1.28, 5.11, 15.3], [1.88, 1.83, 15.26], [3.14, 6.2, 15.27], [6.3, 2.9, 15.3], [-0.65, 2.55, 15.64], [-3.81, 5.85, 15.64], [3.78, 3.64, 15.63], [0.62, 6.93, 15.5], [6.7, 4.28, 16.55], [0.51, 1.49, 16.54], [-0.3, 4.08, 16.55], [3.55, 7.56, 16.54], [-2.66, 4.77, 16.55], [2.86, 0.81, 16.55], [2.27, 3.19, 16.53], [4.93, 2.59, 16.56], [4.13, 5.18, 16.53], [-0.88, 6.47, 16.54], [1.77, 5.86, 16.52], [7.29, 1.89, 16.53], [-6.34, 6.56, 17.44], [-3.17, 3.28, 17.46], [-1.9, 7.66, 17.45], [1.25, 4.39, 17.44], [-1.27, 5.11, 17.9], [1.89, 1.82, 17.89], [3.15, 6.2, 17.88], [6.31, 2.91, 17.9], [0.85, 3.02, 18.76], [-1.78, 3.61, 18.77], [-0.98, 1.04, 18.76], [-2.31, 6.3, 18.77], [-4.94, 6.89, 18.75], [-4.14, 4.32, 18.76], [5.28, 4.11, 18.77], [2.64, 4.71, 18.76], [3.44, 2.13, 18.77], [2.11, 7.39, 18.76], [-0.52, 7.99, 18.76], [0.28, 5.41, 18.77], [-0.64, 2.55, 19.79], [-3.79, 5.84, 19.79], [3.79, 3.65, 19.8], [0.63, 6.93, 19.79], [-6.32, 6.57, 20.01], [5.68, 5.48, 20.03], [4.43, 1.1, 20.03], [1.26, 4.37, 20.03], [5.1, 4.36, 0.66], [3.85, 6.57, 0.69], [-6.29, 6.56, 0.74], [-1.22, 2.21, 0.65], [-2.53, 4.34, 0.69], [-3.75, 6.54, 0.65], [1.28, 2.2, 0.7], [0.08, 4.37, 0.69], [-1.25, 6.6, 0.7], [3.81, 2.18, 0.67], [2.56, 4.39, 0.67], [1.27, 6.56, 0.66], [6.34, 2.16, 0.69], [6.39, 3.63, 2.73], [5.11, 5.81, 2.75], [-5.0, 5.82, 2.75], [0.06, 1.46, 2.76], [-1.2, 3.65, 2.73], [-2.47, 5.82, 2.74], [2.58, 1.44, 2.73], [1.34, 3.64, 2.76], [0.06, 5.83, 2.74], [5.11, 1.46, 2.76], [3.86, 3.64, 2.73], [2.58, 5.84, 2.73], [1.32, 8.01, 2.77], [-2.44, 2.9, 4.8], [-3.71, 5.09, 4.8], [1.34, 0.71, 4.82], [0.08, 2.92, 4.81], [-1.18, 5.1, 4.82], [-2.45, 7.28, 4.81], [2.62, 2.9, 4.81], [1.35, 5.11, 4.82], [0.08, 7.28, 4.83], [5.15, 2.9, 4.82], [3.88, 5.1, 4.81], [2.6, 7.28, 4.84], [7.67, 2.91, 4.83], [-1.16, 2.18, 6.89], [-2.42, 4.36, 6.86], [-3.69, 6.54, 6.88], [1.37, 2.17, 6.85], [0.11, 4.38, 6.89], [-1.15, 6.56, 6.9], [3.9, 2.16, 6.88], [2.65, 4.37, 6.88], [1.37, 6.55, 6.94], [6.44, 2.17, 6.9], [5.18, 4.35, 6.87], [3.9, 6.55, 6.88], [-6.22, 6.54, 6.92], [0.14, 1.44, 8.95], [-1.15, 3.64, 8.94], [-2.37, 5.81, 8.93], [2.63, 1.44, 8.93], [1.41, 3.65, 8.88], [0.13, 5.81, 9.04], [5.21, 1.44, 8.96], [3.94, 3.61, 8.93], [2.68, 5.83, 8.99], [1.4, 8.0, 9.05], [6.47, 3.61, 8.98], [5.19, 5.78, 8.9], [-4.93, 5.82, 8.96], [1.38, 0.69, 11.1], [0.22, 2.96, 10.87], [-1.08, 5.06, 11.18], [2.64, 2.89, 10.94], [1.46, 5.09, 11.06], [0.17, 7.28, 11.16], [5.22, 2.88, 11.05], [3.98, 5.07, 11.02], [2.72, 7.29, 11.14], [7.77, 2.91, 11.12], [-2.37, 2.87, 11.07], [-3.59, 4.98, 10.87], [3.78, 3.57, 12.88], [-3.8, 6.01, 12.89], [-0.77, 2.48, 12.88], [-2.39, 7.26, 11.06]], "top_of_the_easiest_route_A": [[1.09, 8.31, 20.95], [-5.21, 5.55, 20.95], [0.33, 1.47, 20.95], [4.24, 5.03, 20.96], [-2.05, 2.28, 20.99], [-2.84, 4.76, 20.97], [-3.32, 7.21, 20.99], [-0.78, 6.64, 20.97], [4.77, 2.58, 20.96], [-0.18, 3.92, 20.97], [2.38, 3.34, 20.96], [1.58, 5.84, 20.99], [3.16, 6.22, 21.51], [6.34, 2.92, 21.51], [-1.26, 5.11, 21.52], [1.89, 1.81, 21.51], [3.82, 5.11, 23.73], [2.57, 7.31, 23.79], [7.57, 2.88, 23.79], [-2.49, 2.88, 23.58], [-3.76, 5.08, 23.58], [1.24, 0.76, 23.79], [0.01, 2.96, 23.58], [-1.26, 5.11, 23.91], [-2.58, 7.28, 23.58], [2.52, 2.94, 23.73], [1.28, 5.16, 23.58], [-0.04, 7.29, 23.58], [5.05, 2.9, 23.73], [4.47, 1.08, 13.62], [1.3, 4.33, 13.59], [-6.25, 6.56, 13.64], [5.72, 5.46, 13.65], [0.25, 5.54, 14.29], [-2.34, 6.14, 14.31], [-1.57, 3.58, 14.33], [3.42, 2.25, 14.36], [0.8, 2.84, 14.32], [-4.71, 6.88, 14.36], [-4.2, 4.46, 14.3], [2.09, 7.24, 14.32], [2.83, 4.68, 14.37], [-1.02, 1.13, 14.38], [5.23, 3.96, 14.36], [-0.3, 7.98, 14.31], [-1.21, 5.09, 15.26], [1.92, 1.82, 15.29], [3.19, 6.19, 15.28], [6.34, 2.89, 15.3], [-0.6, 2.54, 15.62], [-3.76, 5.83, 15.62], [3.81, 3.64, 15.65], [0.66, 6.91, 15.6], [6.74, 4.27, 16.54], [0.55, 1.47, 16.55], [-0.26, 4.08, 16.53], [3.58, 7.55, 16.53], [-2.61, 4.76, 16.52], [2.91, 0.79, 16.54], [2.31, 3.17, 16.55], [4.97, 2.57, 16.55], [4.17, 5.18, 16.54], [-0.85, 6.46, 16.52], [1.81, 5.85, 16.53], [7.32, 1.87, 16.54], [-6.3, 6.56, 17.45], [-3.14, 3.28, 17.46], [-1.87, 7.65, 17.46], [1.28, 4.37, 17.46], [-1.25, 5.1, 17.89], [1.91, 1.82, 17.9], [3.18, 6.2, 17.9], [6.33, 2.91, 17.91], [0.86, 3.01, 18.76], [-1.76, 3.61, 18.76], [-0.96, 1.03, 18.76], [-2.29, 6.29, 18.76], [-4.92, 6.89, 18.76], [-4.12, 4.32, 18.75], [5.29, 4.11, 18.77], [2.66, 4.7, 18.76], [3.46, 2.12, 18.77], [2.13, 7.39, 18.75], [-0.5, 7.98, 18.76], [0.3, 5.41, 18.76], [-0.63, 2.55, 19.8], [-3.78, 5.84, 19.8], [3.8, 3.65, 19.81], [0.64, 6.93, 19.8], [-6.32, 6.57, 20.02], [5.68, 5.48, 20.04], [4.43, 1.1, 20.04], [1.27, 4.37, 20.04], [5.02, 4.38, 0.67], [3.77, 6.59, 0.7], [-6.36, 6.58, 0.74], [-1.3, 2.24, 0.65], [-2.6, 4.36, 0.69], [-3.82, 6.56, 0.66], [1.2, 2.23, 0.69], [0.0, 4.39, 0.7], [-1.33, 6.63, 0.69], [3.74, 2.2, 0.67], [2.48, 4.42, 0.67], [1.19, 6.59, 0.65], [6.27, 2.19, 0.7], [6.24, 3.68, 2.73], [4.96, 5.86, 2.76], [-5.14, 5.87, 2.76], [-0.1, 1.5, 2.75], [-1.35, 3.69, 2.74], [-2.62, 5.87, 2.73], [2.43, 1.49, 2.73], [1.18, 3.68, 2.76], [-0.1, 5.87, 2.74], [4.96, 1.5, 2.76], [3.7, 3.68, 2.74], [2.44, 5.88, 2.73], [1.17, 8.06, 2.76], [-2.66, 2.97, 4.81], [-3.93, 5.16, 4.81], [1.12, 0.78, 4.81], [-0.14, 2.97, 4.81], [-1.41, 5.16, 4.81], [-2.66, 7.35, 4.8], [2.39, 2.97, 4.81], [1.13, 5.17, 4.81], [-0.13, 7.35, 4.83], [4.93, 2.98, 4.82], [3.66, 5.16, 4.83], [2.39, 7.35, 4.84], [7.44, 2.97, 4.82], [-1.45, 2.25, 6.89], [-2.72, 4.45, 6.88], [-3.96, 6.66, 6.86], [1.07, 2.26, 6.88], [-0.18, 4.44, 6.85], [-1.44, 6.63, 6.88], [3.61, 2.27, 6.86], [2.36, 4.46, 6.87], [1.09, 6.62, 6.94], [6.14, 2.24, 6.89], [4.89, 4.46, 6.92], [3.62, 6.64, 6.9], [-6.54, 6.65, 6.88], [-0.25, 1.55, 9.01], [-1.54, 3.73, 8.91], [-2.79, 5.94, 8.96], [2.27, 1.56, 8.96], [1.08, 3.78, 8.89], [-0.25, 5.85, 8.96], [4.8, 1.51, 8.89], [3.59, 3.73, 8.94], [2.39, 5.98, 9.04], [1.02, 8.06, 9.03], [6.13, 3.68, 8.98], [4.86, 5.96, 9.04], [-5.3, 6.0, 8.85], [0.89, 0.98, 11.24], [-0.24, 3.26, 10.84], [-1.88, 5.12, 11.09], [-2.94, 7.36, 11.08], [1.08, 5.33, 11.06], [-0.51, 7.23, 10.92], [4.85, 2.85, 10.95], [3.72, 5.08, 11.04], [3.8, 7.4, 11.01], [7.38, 2.65, 11.21], [-2.68, 2.8, 11.13], [-3.66, 5.84, 12.8], [0.81, 7.01, 12.79], [3.86, 3.64, 12.92], [-0.77, 2.31, 12.82], [2.24, 3.09, 11.07]]}, "run_times": ["search for forms and paths on the learned potential PET-MAD, 23 runs (107 to 176 atoms): 1 to 2,925 s each on 8 vCPUs (AMD EPYC, AMD EPYC 9755, Intel Xeon).", "search for forms and paths on the learned potential PET-MAD, 3 runs (174 to 176 atoms): 116 to 6,018 s each on 16 vCPUs (AMD EPYC 9755, Intel Xeon 6975P-C).", "force constants on the learned potential PET-MAD, from which DFT's optimiser starts, 26 runs (174 to 176 atoms): 66 to 197 s each on 8 vCPUs (AMD EPYC 9755).", "r²SCAN relaxations of forms, paths and saddles in the DFT code, 34 runs (174 to 176 atoms): 14 to 294 s each on one H100.", "r²SCAN single point, with a search for lower electronic states, in the DFT code, 21 runs (107 to 176 atoms): 37 to 92 s each on one H100.", "PBEsol stresses of the perfect crystal, for its lattice, in the DFT code (1 atoms): 4 s on 16 vCPUs (AMD EPYC).", "PBEsol single point, with a search for lower electronic states, in the DFT code, 11 runs (107 to 176 atoms): 25 to 56 s each on one H100.", "RPBE stresses of the perfect crystal, for its lattice, in the DFT code (1 atoms): 5 s on 16 vCPUs (AMD EPYC).", "RPBE single point, with a search for lower electronic states, in the DFT code, 11 runs (107 to 176 atoms): 28 to 62 s each on one H100.", "r²SCAN single point, with a search for lower electronic states, in the DFT code, 2 runs (108 to 175 atoms): 441 to 861 s each on 16 vCPUs (AMD EPYC).", "PBEsol single point, with a search for lower electronic states, in the DFT code, 2 runs (108 to 175 atoms): 281 to 433 s each on 16 vCPUs (AMD EPYC).", "RPBE single point, with a search for lower electronic states, in the DFT code, 2 runs (108 to 175 atoms): 298 to 489 s each on 16 vCPUs (AMD EPYC).", "r²SCAN relaxations of forms, paths and saddles in the DFT code, 7 runs (107 to 108 atoms): 460 to 1,324 s each on 16 vCPUs (AMD EPYC 9755, Intel Xeon 6975P-C, Intel Xeon Platinum 8259CL, Intel Xeon Platinum 8375C, Intel Xeon Platinum 8488C)."]}